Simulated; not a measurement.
{"reaction": "[Hg(C₃H₃O₄)(H₂O)₄]⁺ ⇌ [Hg(C₃H₃O₄)(OH)(H₂O)₂] + H₂O + H⁺", "what": "Loss of a proton from Hg(II) with 1 × malonate, at a net charge of +1", "ligand": {"name": "malonate", "as_a_neutral_molecule": "C₃H₄O₄", "SMILES_without_its_movable_protons,_and_with_its_donors_numbered": "[O-:1]C(=[O:2])CC([O-:3])=[O:4]"}, "about": "An equilibrium in water at 25 °C and infinite dilution, of the sort that decides what wet etches, cleans and polishes dissolve and keep in solution. A complex here has one central atom, and is given in its lowest form found, with whatever number of bound waters that has. Ions and ligands are crossed to fill series, so many of these species would really precipitate, polymerise or react further, or form too slowly to be seen, and none of that is considered.", "series": ["Loss of a proton from M(II) with 1 × malonate, at a net charge of +1", "Loss of a proton from Hg(II) with 1 × L, at a net charge of +1", "Loss of a proton from Hg(II) with n × malonate, at a net charge of +3 − 2n", "Loss of a proton from Hg(II) with 1 × malonate, at a net charge of q"], "method": {"solvent": "There are two models of the water, both inside a continuum. The fuller one gives each solute 12 explicit outer waters, beyond any that are bound to its centre. The other has no outer waters. The continuum has no hydrogen bonds, and hydrates small or highly charged ions too weakly, so without outer waters a reaction that neutralises charge is often too favourable by many powers of ten.", "structures": "The learned potential OrbMol-v2, with a cheap continuum and corrections from DFT, searched the number of bound waters, the donors, the protons' places, the shape and the conformation. The lowest forms were then relaxed in B3LYP-D4 by PySCF, in C-PCM water with SMD's radii, with def2-SVP on H to F, def2-TZVP on heavier atoms (less the main groups' f functions), and diffuse functions on N, chalcogens and halogens. They were ranked by their free energy in ωB97M-V, the main method, less 8 kJ/mol for each bound water, which is our estimate of its gain from outer waters. The lowest was given outer waters, as were any close second and any likely form with one or two more bound waters, which may last only among outer ones. The lowest of those was then taken, by that method and the potential's vibrations, or by DFT's own where those were in doubt. It's used in every method. The model with no outer waters uses the form from which that cluster was begun, which needn't be its own lowest. Except under its clusters, a species is described below as it is with no outer waters.", "outer_waters": "The learned potential searched about 250 arrangements of the outer waters on that form, and B3LYP-D4 relaxed the whole of the likeliest cluster in which the solute keeps its protons and ligands. Its vibrations are from one-sided differences of DFT's forces, less the potential's estimate of their anharmonic error. A solute X has the chemical potential of X(H₂O)₁₂, less that of (H₂O)₁₂ at a twelfth of the liquid's concentration. One minimum so stands for the liquid's many arrangements. Bound waters may come off as it relaxes, which leaves more than 12 outer ones, and those further ones are subtracted at water's own chemical potential. The solute's conformation isn't searched again among the waters, so it may keep an inner hydrogen bond that they would really open. A free ligand, or an ion with only water's ligands, usually has the mean of two or three independent searches. Any CCSD(T) value with outer waters is ωB97M-V's, plus what CCSD(T) changes in the reaction without them, in which each proton is for this counted as H₃O⁺ less H₂O. There is none if a species has another form among the waters.", "free_energies": "All methods share the terms for nuclear motion: a rigid rotor with B3LYP-D4's unscaled harmonic vibrations, from differences of its forces, with Grimme's free-rotor entropy for modes under about 100 cm⁻¹. Small imaginary wavenumbers, which waters' nearly free turns often give, count as real. The terms include the spin's multiplicity and the symmetry number, which for a complex and its clusters is that of its donors on the nearest ideal polyhedron, halved if it's chiral and its ligand isn't. A linear complex has the whole molecule's, if that is larger. Other forms, conformers and orbital degeneracy aren't counted. Solutes are at 1 mol/L, and water is the pure liquid.", "energies": "Final energies are single points by PySCF, in the def2-TZVPD basis with density fitting, in SMD's continuum of water at 25 °C, with SMD18's radii for Br and I and at least 2 Å for each metal. Elements past Kr have def2's scalar-relativistic core potentials, and there is no other relativity, no spin–orbit coupling and no counterpoise correction. The second continuum is C-PCM, with 1.2 times the van der Waals radii (1.32 Å for H, and at least 2.4 Å for metals) and no surface tensions. The values in a vacuum are on the same structures. There most ions with two or more negative charges don't bind their last electrons, which only the basis holds in. CCSD(T) is a composite estimate of its basis limit in a vacuum, with ωB97M-V's solvation energy added: Hartree–Fock in quadruple zeta, MP2's correlation extrapolated from triple and quadruple zeta (both by PySCF), and Psi4's DLPNO-CCSD(T) less its local MP2 in triple zeta, with its normal cut-offs, but for a tight one on pairs and looser ones on triples. The bases are jun-cc-pV(n+d)Z for H, B to F and Al to Cl, cc-pwCVnZ for the d block, and aug-cc-pwCVnZ less its highest diffuse shell for the heavier p block, with core potentials from Cu on. The d block's outer cores and the heavier p block's d shells are correlated, and other cores are frozen. On 14 small reactions of ours, the local approximation was 0.014 eV (0.6% of their mean size) from canonical CCSD(T) on average, and at most 0.04 eV (3%), and bound every complex a little too weakly.", "water": "With outer waters, a water molecule's chemical potential is the step from (H₂O)₁₂ to (H₂O)₁₃, by the means of about 16 searches of each. Without them, it's that of one molecule in the continuum, at 55.34 mol/L.", "protons": "With outer waters, the proton's chemical potential is calculated, as the step from (H₂O)₁₂ to H⁺(H₂O)₁₂. Without them it isn't calculated: its hydration free energy is −1112.5 kJ/mol, which Tissandier and colleagues derived from measurements (as given by Kelly, Cramer and Truhlar, J. Phys. Chem. B 111, 408).", "properties": "Charges, spins and Wiberg's bond orders are of ωB97M-V's orbitals in SMD, in intrinsic atomic orbitals that are built on the free atoms' Hartree–Fock orbitals. The frontier levels are that calculation's too, where the lowest empty one is often a diffuse state, and the dipole is about the centre of mass.", "tests": "Of 464 species that were searched again with twice the starts, 13 came out over 14 kJ/mol lower with outer waters, which is 2.5 powers of ten in a constant, and 13 as much higher. The largest fall was 25 kJ/mol. Of 925 searches of outer waters on ions that had several, 1 ended over 25 kJ/mol above their middle one, or the lower of two. Such a stray is left out, but wouldn't be noticed in a complex with a ligand, which nearly always has only one. In 189 reactions with no outer waters, ωB97M-V/def2-QZVPPD was 2.9 kJ/mol from the main method on average (4.2% of their free energies' mean size). In 189 reactions with no outer waters, ωB97M-V by Psi4 was 0.9 kJ/mol from the main method on average (1.3% of their free energies' mean size).", "runs": "The runs below include those on rival forms, whose warnings needn't apply to the forms that are used."}, "results": [{"model": "with 12 outer waters", "equation": "[Hg(C₃H₃O₄)(H₂O)₄]⁺ ⇌ [Hg(C₃H₃O₄)(OH)(H₂O)₂] + H₂O + H⁺", "known_error": "Against 183 pKa values of complexes and oxoacids that were measured, or follow from measured constants, ωB97M-V's values with 12 outer waters were 1.6 powers of ten off on average (26% of their mean size), with a mean error of −0.3. The other methods' average misses were: PBE0-D3(BJ) 2.2, r²SCAN-D4 2.6, CCSD(T) 2.1 (on 81). Between like-charged cases that differ only in the ion or the ligand, the 1548 changes were off by 55% of their measured mean size, and 90% of the 1221 of a power of ten or more had the right sign. Within one oxidation state, the 563 changes were off by 80% of their measured mean size, and 85% of the 362 of a power of ten or more had the right sign. The check of ωB97M-V, whose marks were 2 powers of ten, 50% and 85%, was missed. For the 50 with this case's charges, the mean error was −0.1, with a standard deviation of 2.5. For the 3 with this ion, the mean error was +0.3. Too few have this ligand to give an error for those.", "scatter": "Independent searches of one solute's outer waters scatter by about 6 kJ/mol, which here is a standard deviation of about 1.4 in the value.", "pKa": {"ωB97M-V": 4.9, "PBE0-D3(BJ)": 1.8, "r²SCAN-D4": 2.2, "CCSD(T)": 1.6}, "agreement": "The 4 methods agree in sign, and span 3.3, or 67% of ωB97M-V's value. They share the structures and the model of the water, whose errors aren't in that spread."}, {"model": "with no outer waters", "equation": "[Hg(C₃H₃O₄)(H₂O)₄]⁺ ⇌ [Hg(C₃H₃O₄)(OH)(H₂O)₂] + H₂O + H⁺", "known_error": "Against 184 pKa values of complexes and oxoacids that were measured, or follow from measured constants, ωB97M-V's values with no outer waters were 3.7 powers of ten off on average (61% of their mean size), with a mean error of −1.6. The other methods' average misses were: PBE0-D3(BJ) 3.7, r²SCAN-D4 3.6, LC-ωPBE-D3(BJ) 3.8, CCSD(T) 4.3 (on 98). Between like-charged cases that differ only in the ion or the ligand, the 1583 changes were off by 91% of their measured mean size, and 87% of the 1256 of a power of ten or more had the right sign. Within one oxidation state, the 564 changes were off by 118% of their measured mean size, and 85% of the 363 of a power of ten or more had the right sign. The check of ωB97M-V, whose marks were 2 powers of ten, 50% and 85%, was missed. For the 50 with this case's charges, the mean error was −2.6, with a standard deviation of 3.1. For the 3 with this ion, the mean error was −1.8. Too few have this ligand to give an error for those.", "pKa": {"ωB97M-V": -2.0, "PBE0-D3(BJ)": -1.8, "r²SCAN-D4": -2.2, "LC-ωPBE-D3(BJ)": -1.1, "CCSD(T)": -3.7}, "agreement": "The 5 methods agree in sign, and span 2.6, or 130% of ωB97M-V's value. They share the structures and the model of the water, whose errors aren't in that spread.", "in_another_continuum": {"ωB97M-V in C-PCM": -3.8}}], "free_energy's_parts_kJ_per_mol": {"ωB97M-V energy in a vacuum": 992.8, "ωB97M-V SMD solvation": 190.4, "the protons' cited hydration": -1112.5, "B3LYP-D4 nuclear motion, with spin and symmetry": -82.0, "total with no outer waters": -11.3, "ωB97M-V change to the model with outer waters": 39.4, "total with 12 outer waters": 28.1}, "species": [{"species": "[Hg(C₃H₃O₄)(H₂O)₄]⁺", "spin": "singlet", "coordination_number": 5, "shape": "distorted trigonal bipyramidal", "opposite_each_other": ["H₂O and H₂O"], "bonds_to_the_centre": [{"donor": "carboxyl O of C₃H₃O₄", "B3LYP-D4_lengths_Å": [2.189], "ωB97M-V_bond_orders": [0.27]}, {"donor": "H₂O", "B3LYP-D4_lengths_Å": [2.356, 2.369, 2.462, 2.55], "ωB97M-V_bond_orders": [0.13, 0.12, 0.1, 0.08]}], "ωB97M-V_charges_e": {"Hg": 1.48, "C₃H₃O₄": -0.73, "H₂O, on average": 0.06}, "the_ligands'_movable_protons_are_on": {"carboxyl O": 1}, "most_positive_proton": {"on": "O", "ωB97M-V_charge_e": 0.437, "B3LYP-D4_bond_length_Å": 0.973}, "ωB97M-V_levels_eV": {"highest filled": -10.521, "lowest empty": -0.264}, "ωB97M-V_dipole_D": 8.54, "ωB97M-V_SMD_solvation_energy_kJ_per_mol": -341.7, "CCSD_T1_diagnostic": 0.0158, "B3LYP-D4_zero_point_energy_kJ_per_mol": 426.1, "symmetry_number": 2, "searched": {"relaxations by the learned potential": 220, "constitutions ranked by DFT": 32, "forms that DFT began to relax": 9}, "other_forms": [{"form": "[Hg(C₃H₃O₄)(H₂O)₅]⁺", "spin": "singlet", "shape": "octahedral", "donors": {"carboxyl O of C₃H₃O₄": 1, "H₂O": 5}, "the_ligands'_movable_protons_are_on": {"carboxyl O": 1}, "free_energy_above_it_with_no_outer_waters_kJ_per_mol": {"ωB97M-V": 6.9, "PBE0-D3(BJ)": 5.8, "r²SCAN-D4": 3.5, "LC-ωPBE-D3(BJ)": 10.1}}, {"form": "[Hg(C₃H₃O₄)(H₂O)₃]⁺", "spin": "singlet", "shape": "tetrahedral", "donors": {"carboxyl O of C₃H₃O₄": 1, "H₂O": 3}, "the_ligands'_movable_protons_are_on": {"carboxyl O": 1}, "free_energy_above_it_with_no_outer_waters_kJ_per_mol": {"ωB97M-V": 3.3, "PBE0-D3(BJ)": -0.4, "r²SCAN-D4": 5.3, "LC-ωPBE-D3(BJ)": -2.7}}], "B3LYP-D4_harmonic_wavenumbers_cm⁻¹": "12i 21 27 39 57 58 63 66 69 79 89 106 121 124 125 151 199 217 229 246 290 316 404 427 447 464 472 496 500 503 563 590 597 620 679 703 800 913 959 979 1170 1177 1272 1371 1391 1410 1573 1574 1575 1598 1625 1729 3082 3142 3567 3687 3737 3738 3745 3804 3812 3814 3822", "B3LYP-D4_atoms_Å": "Hg 0.000 0.000 0.000; O 0.308 0.475 -4.294; C 0.840 1.568 -4.403; O 1.329 2.017 -5.554; C 1.020 2.564 -3.279; C 0.456 1.993 -1.989; O -0.701 2.252 -1.630; O 1.238 1.177 -1.368; H 0.504 3.494 -3.556; H 2.095 2.781 -3.183; O -2.197 -0.081 0.847; O 0.600 0.733 2.272; O -0.798 -1.119 -2.148; O 0.294 -2.164 0.918; H 1.192 1.352 -6.257; H -2.402 -0.983 1.145; H -2.833 0.100 0.133; H -0.194 1.115 2.682; H 1.226 1.474 2.207; H -0.388 -1.996 -2.218; H -0.401 -0.595 -2.877; H 1.024 -2.159 1.560; H 0.570 -2.790 0.227", "forms_compared_with_outer_waters": {"about": "Each is from its own search, and as DFT left it. Their free energies are by ωB97M-V and the learned potential's vibrations, and are unsure by about 10 kJ/mol. ", "forms": [{"form": "[Hg(C₃H₃O₄)(H₂O)₄]⁺", "spin": "singlet", "shape": "square pyramidal", "donors": {"carboxyl O of C₃H₃O₄": 1, "H₂O": 4}, "the_ligands'_movable_protons_are_on": {"carboxyl O": 1}, "free_energy_kJ_per_mol": 0}, {"form": "[Hg(C₃H₃O₄)(H₂O)₅]⁺", "spin": "singlet", "shape": "octahedral", "donors": {"carboxyl O of C₃H₃O₄": 1, "H₂O": 5}, "the_ligands'_movable_protons_are_on": {"carboxyl O": 1}, "free_energy_kJ_per_mol": 5}]}, "its_clusters_with_outer_waters": [{"hydrogen_bonds_given_to_the_outer_waters": 8, "hydrogen_bonds_taken_from_them": 7, "ωB97M-V_charge_on_them_e": 0.27, "B3LYP-D4_bonds_to_the_centre_Å": {"carboxyl O of C₃H₃O₄": [2.196], "H₂O": [2.225, 2.452, 2.487, 2.647]}, "ωB97M-V_chemical_potential_less_that_with_no_outer_waters_kJ_per_mol": -22.3}], "the_first_cluster's_B3LYP-D4_atoms_Å": "Hg 0.000 0.000 0.000; O 1.002 0.354 -4.239; C 1.874 1.223 -4.271; O 2.538 1.553 -5.348; C 2.284 2.022 -3.049; C 1.381 1.679 -1.882; O 0.343 2.325 -1.666; O 1.725 0.645 -1.196; H 2.220 3.091 -3.293; H 3.333 1.779 -2.825; O -2.111 -0.115 0.694; O 0.769 0.907 2.184; O -0.452 -1.169 -2.332; O 0.594 -2.218 0.859; H 2.280 1.007 -6.179; H -2.246 -1.059 0.984; H -2.730 0.060 -0.095; H -0.073 1.218 2.600; H 1.332 1.702 1.998; H 0.044 -2.007 -2.184; H 0.073 -0.640 -2.967; H 1.419 -2.060 1.376; H 0.799 -2.783 0.074; O 2.581 2.803 1.488; H 3.198 2.094 1.179; H 3.038 3.239 2.222; O -0.025 -1.175 -6.317; H 0.298 -0.701 -5.519; H 0.177 -2.109 -6.155; O -2.024 -2.702 1.404; H -2.305 -3.010 2.279; H -1.039 -2.651 1.427; O 2.594 -1.121 2.345; H 2.917 -1.423 3.207; H 1.936 -0.410 2.529; O 1.945 0.275 -7.513; H 1.238 -0.366 -7.245; H 2.691 -0.270 -7.812; O -3.624 0.329 -1.373; H -3.098 0.947 -1.939; H -3.564 -0.532 -1.848; O -2.980 -2.057 -2.643; H -2.052 -1.711 -2.693; H -3.257 -2.217 -3.558; O -2.117 -4.162 -1.003; H -2.521 -3.505 -1.614; H -2.186 -3.739 -0.119; O -1.773 1.562 2.920; H -2.083 0.987 2.187; H -2.139 1.168 3.726; O 0.498 -3.594 -1.467; H 1.013 -4.305 -1.877; H -0.425 -3.943 -1.339; O 3.941 0.593 0.526; H 3.619 -0.061 1.182; H 3.285 0.539 -0.198; O -2.089 1.959 -2.985; H -1.215 2.096 -2.562; H -1.893 1.470 -3.799"}, {"species": "[Hg(C₃H₃O₄)(OH)(H₂O)₂]", "spin": "singlet", "coordination_number": 4, "shape": "distorted seesaw", "opposite_each_other": ["OH and carboxyl O of C₃H₃O₄"], "bonds_to_the_centre": [{"donor": "carboxyl O of C₃H₃O₄", "B3LYP-D4_lengths_Å": [2.074], "ωB97M-V_bond_orders": [0.32]}, {"donor": "OH", "B3LYP-D4_lengths_Å": [2.016], "ωB97M-V_bond_orders": [0.47]}, {"donor": "H₂O", "B3LYP-D4_lengths_Å": [2.718, 2.815], "ωB97M-V_bond_orders": ["under 0.03", "under 0.03"]}], "ωB97M-V_charges_e": {"Hg": 1.36, "C₃H₃O₄": -0.7, "OH": -0.65, "H₂O, on average": -0.01}, "the_ligands'_movable_protons_are_on": {"carboxyl O": 1}, "most_positive_proton": {"on": "O", "ωB97M-V_charge_e": 0.434, "B3LYP-D4_bond_length_Å": 0.977}, "ωB97M-V_levels_eV": {"highest filled": -10.533, "lowest empty": 0.295}, "ωB97M-V_dipole_D": 8.65, "ωB97M-V_SMD_solvation_energy_kJ_per_mol": -120.5, "CCSD_T1_diagnostic": 0.0161, "B3LYP-D4_zero_point_energy_kJ_per_mol": 328.3, "symmetry_number": 1, "searched": {"relaxations by the learned potential": 220, "constitutions ranked by DFT": 27, "forms that DFT began to relax": 9}, "other_forms": [{"form": "[Hg(C₃H₃O₄)(OH)(H₂O)]", "spin": "singlet", "shape": "T-shaped", "donors": {"carboxyl O of C₃H₃O₄": 1, "H₂O": 1, "OH": 1}, "the_ligands'_movable_protons_are_on": {"carboxyl O": 1}, "free_energy_above_it_with_no_outer_waters_kJ_per_mol": {"ωB97M-V": -7.1, "PBE0-D3(BJ)": -9.6, "r²SCAN-D4": -5.8, "LC-ωPBE-D3(BJ)": -10.4}}, {"form": "[Hg(C₃H₃O₄)(OH)]", "spin": "singlet", "shape": "linear", "donors": {"carboxyl O of C₃H₃O₄": 1, "OH": 1}, "the_ligands'_movable_protons_are_on": {"carboxyl O": 1}, "free_energy_above_it_with_no_outer_waters_kJ_per_mol": {"ωB97M-V": -13.7, "PBE0-D3(BJ)": -18.5, "r²SCAN-D4": -10.2, "LC-ωPBE-D3(BJ)": -21.2}}], "B3LYP-D4_harmonic_wavenumbers_cm⁻¹": "24 32 41 48 55 66 86 96 105 109 122 128 144 149 218 220 256 274 290 364 405 479 510 550 582 597 622 696 796 913 918 959 980 1168 1178 1272 1357 1387 1402 1576 1601 1664 1735 3080 3140 3607 3688 3763 3776 3822 3844", "B3LYP-D4_atoms_Å": "Hg 0.000 0.000 0.000; O -0.988 -0.397 -1.780; C -1.726 0.568 -2.242; O -1.701 1.727 -1.829; C -2.688 0.128 -3.332; C -3.884 -0.584 -2.743; O -4.741 -0.981 -3.679; O -4.073 -0.779 -1.554; H -2.195 -0.560 -4.035; H -3.050 0.996 -3.901; O 1.034 0.327 1.699; O -0.150 -2.691 0.356; O -2.648 -0.299 0.909; H -5.505 -1.425 -3.264; H 1.357 1.242 1.664; H -0.534 -3.029 -0.468; H 0.741 -3.072 0.382; H -2.639 -1.152 1.368; H -3.107 -0.478 0.064", "forms_compared_with_outer_waters": {"about": "Each is from its own search, and as DFT left it. Their free energies are by ωB97M-V and the learned potential's vibrations, and are unsure by about 10 kJ/mol. ", "forms": [{"form": "[Hg(C₃H₃O₄)(OH)(H₂O)₂]", "spin": "singlet", "shape": "seesaw", "donors": {"carboxyl O of C₃H₃O₄": 1, "OH": 1, "H₂O": 2}, "the_ligands'_movable_protons_are_on": {"carboxyl O": 1}, "free_energy_kJ_per_mol": 0}, {"form": "[Hg(C₃H₃O₄)(OH)(H₂O)₃]", "spin": "singlet", "shape": "square pyramidal", "donors": {"carboxyl O of C₃H₃O₄": 1, "OH": 1, "H₂O": 3}, "the_ligands'_movable_protons_are_on": {"carboxyl O": 1}, "free_energy_kJ_per_mol": 19}]}, "its_clusters_with_outer_waters": [{"hydrogen_bonds_given_to_the_outer_waters": 5, "hydrogen_bonds_taken_from_them": 5, "ωB97M-V_charge_on_them_e": 0.05, "B3LYP-D4_bonds_to_the_centre_Å": {"carboxyl O of C₃H₃O₄": [2.072], "OH": [2.033], "H₂O": [2.701, 2.747]}, "ωB97M-V_chemical_potential_less_that_with_no_outer_waters_kJ_per_mol": 0.9}], "the_first_cluster's_B3LYP-D4_atoms_Å": "Hg 0.000 0.000 0.000; O -0.909 -0.029 -1.862; C -1.501 1.032 -2.318; O -1.289 2.185 -1.937; C -2.529 0.714 -3.393; C -3.563 -0.267 -2.880; O -4.003 -1.107 -3.776; O -3.967 -0.237 -1.714; H -2.025 0.296 -4.276; H -3.053 1.632 -3.696; O 0.893 -0.032 1.826; O 1.087 -2.339 -0.803; O -2.628 0.380 0.706; H -4.736 -1.749 -3.416; H 1.505 0.742 1.819; H 0.321 -2.812 -1.211; H 1.183 -2.691 0.104; H -2.811 -0.321 1.380; H -3.144 0.176 -0.098; O -1.296 -3.540 2.327; H -1.323 -4.229 3.007; H -0.344 -3.273 2.251; O -4.931 -2.437 -0.352; H -5.501 -2.181 0.388; H -4.614 -1.593 -0.748; O -1.090 -3.481 -2.036; H -1.716 -3.730 -1.303; H -0.903 -4.311 -2.499; O 2.268 2.350 1.453; H 1.468 2.750 1.027; H 2.436 2.895 2.236; O -5.776 -2.767 -2.980; H -6.679 -2.396 -3.136; H -5.663 -2.800 -2.004; O -2.804 -1.270 2.854; H -2.166 -0.647 3.280; H -2.282 -2.090 2.698; O -2.043 2.628 2.056; H -2.393 1.879 1.507; H -2.798 3.210 2.227; O -0.016 3.374 0.313; H -0.345 2.955 -0.509; H -0.733 3.200 0.966; O -0.944 0.608 3.737; H -0.250 0.362 3.072; H -1.360 1.401 3.340; O 1.262 -2.677 2.000; H 1.978 -2.990 2.573; H 1.268 -1.683 2.053; O -2.736 -4.095 0.015; H -3.508 -3.485 -0.010; H -2.242 -3.884 0.840; O -8.246 -1.703 -3.536; H -8.408 -0.869 -3.067; H -8.988 -2.273 -3.278"}], "run_times": ["a search by a learned potential (OrbMol-v2, with a cheap continuum), with single points and forces by B3LYP-D4 in C-PCM water in PySCF, 2 runs (25 to 26 atoms): 466 to 527 s each on 16 vCPUs (AMD EPYC, Intel Xeon).", "relaxation of the likeliest forms by B3LYP-D4 in C-PCM water, in PySCF, 3 runs (20 to 26 atoms): 432 to 1,862 s each on 8 vCPUs (AMD EPYC).", "a search by a learned potential (OrbMol-v2, with a cheap continuum), with single points by B3LYP-D4 in C-PCM water in PySCF (3 atoms): 18 s on 8 vCPUs (AMD EPYC).", "relaxation of the likeliest forms by B3LYP-D4 in C-PCM water, in PySCF (3 atoms): 17 s on 4 vCPUs (AMD EPYC).", "vibrations by B3LYP-D4 in C-PCM water, in PySCF (3 atoms): 5 s on 4 vCPUs (AMD EPYC).", "def2-TZVPD single points in PySCF, in four functionals in SMD water, and in ωB97M-V also in C-PCM and a vacuum, 7 runs (3 to 23 atoms): 11 to 804 s each on 4 vCPUs (AMD EPYC).", "def2-TZVPD single points in PySCF, in four functionals in SMD water, and in ωB97M-V also in C-PCM and a vacuum, 3 runs (25 to 26 atoms): 552 to 713 s each on 8 vCPUs (Intel Xeon).", "vibrations by B3LYP-D4 in C-PCM water, in PySCF, 7 runs (13 to 26 atoms): 142 to 966 s each on 16 vCPUs (AMD EPYC, Intel Xeon).", "a search of outer waters by a learned potential (OrbMol-v2, with a cheap continuum), 5 runs (52 to 62 atoms): 706 to 1,256 s each on 32 vCPUs (AMD EPYC, Intel Xeon).", "relaxation with outer waters by B3LYP-D4 in C-PCM water, in PySCF (62 atoms): 1,445 s on 32 vCPUs (AMD EPYC).", "def2-TZVPD single points in PySCF, in three functionals in SMD water, 5 runs (52 to 62 atoms): 706 to 1,436 s each on 32 vCPUs (AMD EPYC, Intel Xeon).", "relaxation with outer waters by B3LYP-D4 in C-PCM water, in PySCF, 4 runs (52 to 59 atoms): 669 to 1,606 s each on 16 vCPUs (AMD EPYC).", "vibrations with outer waters by B3LYP-D4 in C-PCM water, in PySCF, 5 runs (55 to 59 atoms): 1,897 to 2,833 s each on 32 vCPUs (AMD EPYC).", "a search for forms with more bound waters by a learned potential (OrbMol-v2, with a cheap continuum), with single points by B3LYP-D4 in C-PCM water in PySCF (25 atoms): 103 s on 8 vCPUs (Intel Xeon)."]}